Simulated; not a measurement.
{"formula": "Y6Pd5Zn", "space_group": "Cmmm", "property": "electric field gradients and quadrupole couplings", "method": {"name": "r²SCAN", "program": "dft", "known_error": "In our tests on 74 crystals, 83 quadrupole couplings of various elements lay typically 10% from the measured ones, and within 25% four times in five, though small ones can be far off."}, "caution": "Some of these results are doubtful; see the notes after them.", "structure": {"cell": {"a": 4.963, "b": 14.91, "c": 7.008}, "sites": [["Y", "4k", 0, 0, 0.2462], ["Y", "8n", 0, 0.332, 0.2494], ["Pd", "2b", 0.5, 0, 0], ["Pd", "4i", 0, 0.1688, 0], ["Pd", "4j", 0, 0.1614, 0.5], ["Zn", "2c", 0.5, 0, 0.5]], "relaxed_in": "r²SCAN", "starting_structure": "a calculated one from the Alexandria database"}, "values": {"sites": null}, "ground_state": {"method": "r²SCAN", "program": "dft", "energy_above_hull_meV_per_atom": 34, "magnetic_order": "none"}, "notes_on_the_results": {"notes": ["The gradients are for atoms at rest. Vzz is the tensor's principal value of largest size, in 10²¹ V/m², and η its asymmetry. C_Q is the size of eQVzz/h, for ⁶⁷Zn, which has spin 5/2 and Q = +122 mb (Stone, IAEA, INDC(NDS)-0833, 2021). A site's number counts its element's sites in the structure's order. None is given as a value, since a gradient at Zn didn't settle.", "The gradient at Zn didn't settle, since its Vzz of about +0.27 changes by 0.25 on a coarser mesh of k-points.", "Vzz at other sites: Y1 −1.00, Y2 +0.57, Pd1 −3.68, Pd2 +0.26, Pd3 +1.46. Vzz at Pd2 and Pd3 is unsure, since it changes much with the k-points.", "At another element's site that isn't called unsure, a coarser mesh of k-points may change the gradient by up to a quarter, or by 0.04 × 10²¹ V/m² where it is small."]}, "run_times": {"this_property": ["r²SCAN single point with electric field gradients, 2 runs (12 atoms): 9 s (360 k-points) and 20 s (756 k-points) on 16 vCPUs (AMD EPYC)."]}}